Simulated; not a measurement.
{"formula": "Cs3RbAu2Bi2", "space_group": "Pm", "property": "electric field gradients and quadrupole couplings", "method": {"name": "r²SCAN+rVV10", "program": "dft", "known_error": "These runs use's own PAW data, which differ from the ground state's."}, "notes": ["Spin–orbit coupling is left out, which can move the gradients at and beside Au and Bi. In our tests it moved some heavy elements' by next to nothing, and Bi's in Bi₂Se₃ by over half."], "caution": "The crystal's structure or ground state is in some doubt; see the notes after the results.", "structure": {"cell": {"a": 6.648, "b": 7.211, "c": 7.422, "beta": 110.99}, "sites": [["Cs", "1a", 0, 0, 0], ["Cs", "1a", 0.3528, 0, 0.6833], ["Cs", "1b", 0.0241, 0.5, 0.2719], ["Rb", "1b", 0.6793, 0.5, 0.5898], ["Au", "2c", 0.5082, 0.251, 0.1429], ["Bi", "1a", 0.7494, 0, 0.4089], ["Bi", "1b", 0.2841, 0.5, 0.865]], "relaxed_in": "r²SCAN+rVV10", "starting_structure": "a calculated one from the Open Quantum Materials Database"}, "values": {"sites": {"Cs1": {"Vzz_1e21_V_per_m2": -5.3, "asymmetry": 0.56, "isotope": "133Cs", "quadrupole_coupling_size_MHz": 0.44, "highest_NQR_line_MHz": 0.091}, "Cs2": {"Vzz_1e21_V_per_m2": 2.1, "asymmetry": 0.54, "isotope": "133Cs", "quadrupole_coupling_size_MHz": 0.174, "highest_NQR_line_MHz": 0.036}, "Cs3": {"Vzz_1e21_V_per_m2": -5.34, "asymmetry": 0.5, "isotope": "133Cs", "quadrupole_coupling_size_MHz": 0.443, "highest_NQR_line_MHz": 0.092}, "Rb": {"Vzz_1e21_V_per_m2": 0.71, "asymmetry": 0.47, "isotope": "87Rb", "quadrupole_coupling_size_MHz": 2.31, "highest_NQR_line_MHz": 1.19}, "Au": {"Vzz_1e21_V_per_m2": -46.1, "asymmetry": 0.18, "isotope": "197Au", "quadrupole_coupling_size_MHz": 610, "highest_NQR_line_MHz": 307}, "Bi1": {"Vzz_1e21_V_per_m2": -41.4, "asymmetry": 0.07, "Vzz_axis": "at 87° to its shortest bond (to Au)", "isotope": "209Bi", "quadrupole_coupling_size_MHz": 422, "highest_NQR_line_MHz": 70.3}, "Bi2": {"Vzz_1e21_V_per_m2": -32.7, "asymmetry": 0.14, "Vzz_axis": "at 88° to its shortest bond (to Au)", "isotope": "209Bi", "quadrupole_coupling_size_MHz": 334, "highest_NQR_line_MHz": 55.6}}}, "ground_state": {"method": "r²SCAN+rVV10", "program": "dft", "energy_above_hull_meV_per_atom": 0, "magnetic_order": "none"}, "notes_on_the_results": {"notes": ["The gradients are for atoms at rest. Vzz is the tensor's principal value of largest size. A coupling is the size of eQVzz/h, for the isotope's tabulated quadrupole moment Q (Stone, IAEA, INDC(NDS)-0833, 2021, and for Bi arXiv:2503.19488). A site's number counts its element's sites in the structure's order.", "By Löwdin's projections in the DFT code, Bi1's p orbital along the axis of Vzz holds 1.43 electrons, and the two across it 1.24 each on average; Bi2's p orbital along the axis of Vzz holds 1.47 electrons, and the two across it 1.24 each on average. These counts move charge from anions to cations, so they compare only between sites with like neighbours, and to about 0.03 electron. In our tests such counts followed large changes of a gradient, but not always those of about 10%.", "The gradient at Au is less sure than the known error says. Those of linear gold(I) were 11 to 38% too small, and those of square-planar gold(III) up to 1.9 mm/s off, most of all where the measured one is near zero.", "The remaining notes are on the crystal's structure and ground state.", "The crystal's relaxation moved far from the starting structure.", "Spin–orbit coupling narrows the gap in r²SCAN+rVV10 little, if at all. In our tests on such compounds of Pb, Bi or Po, that gap was typically 20 to 30% narrower than HSE06's, which may itself be too wide.", "We don't give the band gap with spin–orbit coupling, which is in doubt."]}, "run_times": {"this_property": ["r²SCAN+rVV10 single point with electric field gradients (8 atoms, 120 k-points): 43 s on 4 vCPUs (Intel Xeon).", "r²SCAN+rVV10 single point (8 atoms, 120 k-points): 62 s on 4 vCPUs (Intel Xeon).", "Together these used 7.0 vCPU-minutes."]}}